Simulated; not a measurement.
{"formula": "BaLa2ZnO5", "space_group": "I4/mcm", "property": "relaxed structure and ground state", "method": {"name": "PBE0", "program": "dft", "in_general": "The crystal is relaxed with density functional theory in a plane-wave PAW code, using PBE0, a hybrid functional with a quarter of exact exchange, with spin. DFT starts from a learned potential's guess (PET-MAD or PET-OMat) where that lies near the starting structure, and from the starting structure too where the guess goes far. A few collinear magnetic orders are tried wherever a moment survives, and the relaxation keeps the starting symmetry unless such an order lowers it. All this is at 0 K, for perfectly ordered crystals, without zero-point energy, spin–orbit coupling, a Hubbard U or long-range dispersion forces. Here r²SCAN relaxes each crystal first and searches its magnetic orders. PBE0 then relaxes it again on a coarser k-mesh, and its energy is corrected to the usual mesh by the change that r²SCAN shows between the two. In HSE06, where we tested it, that leaves an error of about 2 meV per atom in an insulator, and up to 20 in a metal. Where both functionals give a crystal no moments and a gap of over 0.15 eV, and r²SCAN shows that the coarser mesh displaces its structure, that is corrected in the same way."}, "values": {"volume_Å3_per_atom": 15.29, "density_g_per_cm3": 6.76, "formation_energy_eV_per_atom": -2.923, "band_gap_eV": 5.41, "least_direct_gap_eV": 5.68, "magnetic_order": "none"}, "structure": {"cell": {"a": 6.892, "c": 11.589}, "sites": [["Ba", "4a", 0, 0, 0.25], ["La", "8h", 0.1751, 0.6751, 0], ["Zn", "4b", 0, 0.5, 0.25], ["O", "4c", 0, 0, 0], ["O", "16l", 0.1451, 0.6451, 0.3668]], "relaxed_in": "PBE0", "starting_structure": "a measured one from the Crystallography Open Database", "before_relaxation": {"space_group": "I4/mcm", "cell": {"a": 6.91, "c": 11.598}, "sites": [["Ba", "4a", 0, 0, 0.25], ["La", "8h", 0.1737, 0.6737, 0], ["Zn", "4b", 0, 0.5, 0.25], ["O", "4c", 0, 0, 0], ["O", "16l", 0.1452, 0.6452, 0.3643]]}}, "measured": ["Measured at an unlisted temperature: a = 6.910 Å and c = 11.598 Å (Kaduk et al., Journal of Research of the National Institute of Standards and Technology, 1999; COD 6000290). The relaxed volume is 0.6% smaller. In the measured cell, the relaxed fractional coordinates put every atom within 0.03 Å of its measured place."], "notes_on_the_results": {"notes": ["Relaxed BaLa₂ZnO₅: space group I4/mcm, 18 atoms in the primitive cell, 15.29 Å³ per atom, 6.76 g/cm³", "Neighbours: Ba has 10 O (2 at 2.90 and 8 at 2.97 Å). La has 8 O (2 at 2.34, 2 at 2.54 and 4 at 2.70 Å). Zn has 4 O at 1.96 Å [ZnO₄ tetrahedron, angles 93 to 119°]. O1 has 4 La at 2.54 Å and 2 Ba at 2.90 Å. O2 has 1 Zn at 1.96 Å, 3 La (1 at 2.34 and 2 at 2.70 Å) and 2 Ba at 2.97 Å. The shortest La–Zn distance is 3.36 Å, La–La 3.41 Å, Ba–Zn 3.45 Å and Ba–La 3.86 Å.", "Formation energy: −2.923 eV per atom, from bcc Ba (space group Im-3m), double hcp La (space group P6_3/mmc), hcp Zn (space group P6_3/mmc) and O₂ molecules.", "Magnetism: no moments.", "r²SCAN had relaxed the crystal to 15.35 Å³ per atom.", "Band gap (PBE0): 5.41 eV, indirect, from Γ to the zone-boundary point k = (0, 0, 1). The least direct gap is 5.68 eV, at the zone-boundary point k = (0, 0, 1). On this structure r²SCAN's gap is 3.61 eV, and its least direct gap is 3.90 eV. Here k is in the reciprocal axes of the conventional cell."]}, "run_times": {"this_calculation": ["r²SCAN single point, 4 runs (18 atoms): from 4 s (16 k-points) to 13 s (128 k-points) on 4 vCPUs, summing to 40 s.", "r²SCAN relaxation (18 atoms, 32 k-points, 5 steps): 13 s on 4 vCPUs (Intel Xeon).", "PBE0 relaxation (18 atoms, 16 k-points, 5 steps): 48 s on 16 vCPUs (AMD EPYC).", "r²SCAN single point with band energies, 3 runs (18 atoms, 32 k-points): from 5 s (bands at 5 k-points) to 13 s (bands at 42 k-points) on 4 vCPUs (Intel Xeon), summing to 25 s.", "PBE0 single point with band energies (18 atoms, 16 k-points, bands at 1 k-point): 33 s on 16 vCPUs (Intel Xeon).", "Together these used 27 vCPU-minutes."]}}